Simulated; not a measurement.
{"formula": "In4Se3S", "space_group": "Pmn2_1", "property": "one free layer's structure and bands, and the energy to peel it off the crystal", "method": {"name": "r²SCAN+rVV10, with HSE06 for the gap that is marked so", "program": "dft", "known_error": "In our tests its exfoliation energies lay within the wide scatter of measurements for three crystals and 35% under the one measurement for a fourth, the gaps of 11 monolayers were on average a fifth narrower than tunnelling spectra give on a substrate (which itself narrows them), and the ionisation energies of three dichalcogenides were within 0.15 eV of the usual values on a substrate, so that with the narrow gaps their affinities came out 0.4 to 0.6 eV too large, while wide-gap BN's ionisation energy was 1.5 eV too small. Those tests were all without HSE06."}, "notes": ["X lies along the layer's a, and Y along its b.", "The layer's values leave out spin–orbit coupling.", "The layer was relaxed with about 14 Å of vacuum between its images, keeping its symmetry, and wasn't tested for distortions or unstable vibrations. Its cell is converged to about 0.3% by its stress, with any steps made between relaxations in fixed cells.", "The space group and the ground state are the bulk crystal's, as are the sizes of the errors in the later notes, though their warnings about the method hold for the layer too."], "caution": "Some of these results are doubtful; see the notes after them.", "structure": {"free_layer": {"layer_group_in_its_standard_setting": "pm2_1n", "cell": {"a": 6.581, "b": 8.026, "gamma": 90.0}, "columns": ["element", "x", "y", "height_Å"], "atoms": [["In", 0.5128, 0.5, -3.338], ["In", 0.4819, 0.0, -3.311], ["In", 0.9658, 0.2476, -1.268], ["In", 0.9658, 0.7524, -1.268], ["In", 0.4658, 0.2524, 1.268], ["In", 0.4658, 0.7476, 1.268], ["In", 0.9819, 0.5, 3.311], ["In", 0.0128, 0.0, 3.338], ["Se", 0.0666, 0.5, -2.724], ["Se", 0.5675, 0.2488, -1.234], ["Se", 0.5675, 0.7512, -1.234], ["Se", 0.0675, 0.2512, 1.234], ["Se", 0.0675, 0.7488, 1.234], ["Se", 0.5666, 0.0, 2.724], ["S", 0.0685, 0.0, -2.559], ["S", 0.5685, 0.5, 2.559]], "relaxed_in": "r²SCAN+rVV10"}, "bulk_crystal": {"cell": {"a": 8.014, "b": 9.807, "c": 6.536}, "sites": [["In", "2a", 0, 0.1544, 0], ["In", "2a", 0, 0.8393, 0.4687], ["In", "4b", 0.2473, 0.6284, 0.9502], ["Se", "2a", 0, 0.2225, 0.5519], ["Se", "4b", 0.2502, 0.6271, 0.5495], ["S", "2a", 0, 0.762, 0.0514]], "relaxed_in": "r²SCAN+rVV10", "starting_structure": "a calculated one from the Alexandria database"}}, "values": {"exfoliation_energy_meV_per_Å2": 11.5, "exfoliation_energy_meV_per_atom": 38, "exfoliation_energy_from_a_better_stacking_meV_per_Å2": 26.8, "layer_band_gap_eV": 1.64, "layer_gap_is_direct": null, "layer_least_direct_gap_eV": 1.73, "layer_least_direct_gap_at": "Γ", "layer_band_gap_hse06_eV": 2.02, "layer_ionisation_energy_eV": 5.48, "layer_electron_affinity_eV": 3.84, "layer_magnetic_order": "none", "layer_thickness_between_outermost_nuclei_Å": 6.68, "layer_strain_when_freed_percent": {"least": 0.2, "greatest": 0.7}, "layer_spacing_in_the_crystal_Å": 9.81, "shortest_contact_between_layers_Å": 3.8}, "ground_state": {"method": "r²SCAN+rVV10", "program": "dft", "energy_above_hull_meV_per_atom": 149, "magnetic_order": "none"}, "notes_on_the_results": {"notes": ["By an estimate from runs of rigid layers, the crystal would gain 15.2 meV/Å² by sliding its layers to another stacking.", "The layer's gap comes out indirect, with its valence top at a point 0.9 of the way from Γ to X and its conduction bottom at Γ, but by under 0.1 eV, too little for the method to settle.", "In HSE06, by the DFT code, at the same positions and without spin–orbit coupling, the layer's gap is 2.02 eV, indirect by 0.10 eV. The crystal's gap in HSE06 is 1.38 eV.", "The shortest contact between the crystal's layers is In–Se, which may be partly a chemical bond, unlike those in the van der Waals crystals of our tests.", "The remaining notes are on the crystal's structure and ground state.", "At its size, the gap in r²SCAN+rVV10 is typically 20 to 40% too narrow, by our tests, and can be under half the real one."]}, "run_times": {"this_property": ["r²SCAN+rVV10 single point, 43 runs (16 atoms, 80 k-points): 10 to 26 s each on 16 vCPUs (AMD EPYC), summing to 14 min.", "r²SCAN+rVV10 single point, 2 runs (16 atoms, cell with vacuum): 28 s (12 k-points) and 33 s (20 k-points) on 4 vCPUs (AMD EPYC).", "r²SCAN+rVV10 relaxation in a fixed cell, 4 runs (16 atoms, 20 k-points, cell with vacuum): from 18 s to 27 s (both of those: 5 steps) on 16 vCPUs (AMD EPYC), summing to 89 s.", "r²SCAN+rVV10 single point with band energies, 5 runs (16 atoms, 12 k-points, cell with vacuum): from 19 s (bands at 12 k-points) to 28 s (bands at 33 k-points) on 16 vCPUs (AMD EPYC), summing to 1.9 min.", "HSE06 single point with band energies, 2 runs (16 atoms): 35 s (36 k-points, bands at 3 k-points) and 39 s (9 k-points, bands at 5 k-points, cell with vacuum) on 32 vCPUs (AMD EPYC).", "Together these used 5.3 vCPU-hours."]}}